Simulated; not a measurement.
{"formula": "Sn2TaSe6", "space_group": "C2/m", "property": "Mössbauer parameters", "of": {"nucleus": "119Sn"}, "method": {"name": "r²SCAN+rVV10", "program": "dft", "known_error": "In our tests its isomer shifts missed 27 measured ones by 0.12 mm/s on average, and its splittings were typically a quarter off, and too large for tin(II)."}, "notes": ["The parameters are for atoms at rest. Velocities are for the γ ray of 23.87 keV. The splitting has the sign of eQVzz, for the excited level's tabulated quadrupole moment Q of −132 mb (Stone, IAEA, INDC(NDS)-0833, 2021).", "The isomer shift is against CaSnO₃ or SnO₂, from the density at the nucleus by a straight line that is fitted to the measured shifts of 27 sites. How well it ranks similar crystals hasn't been tested.", "Spin–orbit coupling is left out, which can move the gradients at and beside Sn and Ta. In our tests it moved some heavy elements' by next to nothing, and Bi's in Bi₂Se₃ by over half."], "values": {"sites": {"Sn": {"isomer_shift_mm_per_s": 1.79, "quadrupole_splitting_mm_per_s": -0.31, "Vzz_1e21_V_per_m2": 3.72, "asymmetry": 0.14, "Vzz_axis": "towards a neighbouring Se"}}}, "structure": {"cell": {"a": 16.972, "b": 3.697, "c": 7.62, "beta": 102.41}, "sites": [["Sn", "4i", 0.333, 0, 0.6619], ["Ta", "2a", 0, 0, 0], ["Se", "4i", 0.1557, 0, 0.0694], ["Se", "4i", 0.1681, 0, 0.5939], ["Se", "4i", 0.5009, 0, 0.758]], "relaxed_in": "r²SCAN+rVV10", "starting_structure": "a calculated one from the Alexandria database"}, "ground_state": {"method": "r²SCAN+rVV10", "program": "dft", "energy_above_hull_meV_per_atom": 43, "magnetic_order": "none"}, "notes_on_the_results": {"notes": ["By Löwdin's projections, Sn's valence shell holds 1.36 s and 2.03 p electrons, of which the p orbital along the axis of Vzz holds 0.67 electrons, and the two across it 0.68 each on average. These counts move charge from anions to cations, so they compare only between sites with like neighbours, and to about 0.03 electron. In our tests an imbalance of under 0.2 electron followed the gradient poorly. In a few test crystals an s electron was worth about +3.6 mm/s of shift, and a p electron −0.4."]}, "run_times": {"this_property": ["r²SCAN+rVV10 single point with electric field gradients, 2 runs (9 atoms): 27 s (972 k-points) and 39 s (1,728 k-points) on 16 vCPUs (AMD EPYC).", "r²SCAN+rVV10 single point (9 atoms, 450 k-points): 24 s on 16 vCPUs (AMD EPYC).", "Together these used 24 vCPU-minutes."]}}